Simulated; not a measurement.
{"formula": "CuGeAsS", "space_group": "R3m", "property": "point defect", "of": {"defect": "Cu vacancy"}, "method": {"name": "r²SCAN supercell at one k-point, searched from several starting structures in PBEsol, corrected for its size, and set against HSE06's band edges", "program": "VASP 6.6.1, with our DFT code for the band edges and the permittivity, and pydefect 0.10.1 for the correction", "known_error": "This sort of defect wasn't checked systematically, but donors' levels deeper than 0.1 eV were 0.4 eV from measured ones on average, and anion vacancies' 0.6 eV; formation energies were 0.5 eV off for Schottky and Frenkel pairs, nearly all in halides, and a like calculation of neutral oxygen vacancies was 0.8 eV off; those tests had no host whose gap r²SCAN closes."}, "notes": ["Charges from +1 to −1 were calculated, in a supercell of 48 atoms whose images lie 10.2 Å apart. There, at one mean-value k-point, away from Γ, VASP relaxed six defect structures with PBEsol, and then, with r²SCAN, the best at each charge that the defect held. A relaxation stops, often at its first step in the second functional, once it is predicted to gain under 4 meV more in the first or 8 meV in the second, and that gain is counted. One that runs out of steps may have up to 50 meV left. The size correction (after Kumagai and Oba) uses a static permittivity of 11.7 to 11.8 by axis, from our DFT code's perturbation theory with r²SCAN. That functional gives this crystal next to no gap, so the permittivity is a rough one, from a coarse k-mesh that avoids the points of high symmetry, and with the response to a field in HSE06.", "The remaining notes are on the crystal's structure and ground state.", "r²SCAN puts Cu's and Ag's filled d levels too high, so such a compound's gap is typically 0.6 to 1.1 eV too narrow, and can close."], "caution": "Some of these results are doubtful; see the notes after them.", "values": {"host_band_gap_eV": 0.39, "stable_charges": [0, -1], "transition_levels": [{"charges": "0/-1", "above_valence_band_eV": 0.07, "below_conduction_band_eV": 0.32, "kind": "shallow acceptor"}], "formation_energy_with_fermi_level_at_valence_band_top_eV": {"0": 0.69, "-1": 0.77}, "formation_energy_with_fermi_level_in_mid_gap_eV": 0.57, "growth_for_these_energies": {"favours_the_defect": "most", "chemical_potentials_from_elements_at_0_K_eV": {"Cu": -0.28}, "in_equilibrium_with": ["solid GeAsS (structure by analogy)"]}, "opposite_growth": {"chemical_potentials_from_elements_at_0_K_eV": {"Cu": 0.0}, "in_equilibrium_with": ["elemental Cu"], "adds_to_formation_energy_eV": 0.28}}, "structure": {"cell": {"a": 3.843, "c": 18.811}, "sites": [["Cu", "3a", 0, 0, 0], ["Ge", "3a", 0, 0, 0.4823], ["As", "3a", 0, 0, 0.8728], ["S", "3a", 0, 0, 0.3642]], "relaxed_in": "r²SCAN", "starting_structure": "a calculated one from the Alexandria database"}, "ground_state": {"method": "r²SCAN", "program": "our DFT code", "energy_above_hull_meV_per_atom": 0, "magnetic_order": "none"}, "notes_on_the_results": {"notes": ["Aligned by the mean electrostatic potential, HSE06's valence-band top lies 0.51 eV below r²SCAN's, and its conduction-band bottom 0.10 eV below r²SCAN's, whose bands overlap by 0.02 eV with the supercell's settings. Since its bands meet or nearly do, r²SCAN's edges needn't be the same states as HSE06's, so whatever rests on them is rough. Unless it is said below, a deep level stays put while those edges move, so its depth changes by that edge's shift.", "The level (0/−1) is shallow: no deeper state of its hole was found by a search that began in PBEsol, and a hydrogen-like model with a calculated band mass of 0.77 free-electron masses binds it by roughly 0.075 eV.", "At a charge of −1, its 3 nearest S (at first 2.29 Å away) move about 0.05 Å inwards, and its nearest As (at first 2.39 Å away) moves about 0.1 Å inwards.", "With so narrow a gap in r²SCAN the bands are far from parabolic, so the band mass is rough, and so is a shallow level's depth."]}, "run_times": {"this_property": ["Our DFT code, r²SCAN single point, 2 runs (4 atoms): 3 s (108 k-points) and 12 s (2,916 k-points) on 4 vCPUs (AMD EPYC).", "Our DFT code, HSE06 single point with band energies, 3 runs (4 atoms, 196 k-points): from 29 s to 47 s (both of those: bands at 3 k-points) on 16 vCPUs (AMD EPYC), summing to 1.9 min.", "Our DFT code, HSE06 single point (4 atoms, 196 k-points): 29 s on 16 vCPUs (AMD EPYC).", "Our DFT code, r²SCAN single point with band energies (4 atoms, 256 k-points, bands at 4 k-points): 7 s on 4 vCPUs (AMD EPYC).", "Our DFT code, r²SCAN DFPT permittivity and Born charges with their ground state, stopped by an error (4 atoms, 108 k-points): 5 s on 16 vCPUs (AMD EPYC).", "Our DFT code, HSE06 DFPT permittivity and Born charges with their ground state (4 atoms, 108 k-points): 8.4 min on 16 vCPUs (AMD EPYC).", "Our DFT code, r²SCAN DFPT Γ-point phonons with their ground state (4 atoms, 108 k-points): 3.8 min on 4 vCPUs (AMD EPYC).", "pydefect, finite-size charge corrections, 5 runs: 2 s each on 4 vCPUs (AMD EPYC), summing to 10 s.", "Its runs, timed or not, include those on the perfect crystal, and any on an element, but not those behind its hull of competing phases."]}}